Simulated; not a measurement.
{"formula": "C15H16AlN3O", "space_group": "P-1", "property": "Bader charges", "method": {"name": "r²SCAN+rVV10, with Bader's analysis of the density", "program": "our DFT code", "known_error": "In our tests on over 100 crystals, our DFT code's and VASP's mean charges of an element differed by 0.01 e in the median, and by about 0.3 e at most, in perchlorates, where our DFT code's match a calculation with all the electrons."}, "notes": ["Sites are numbered by element in the order of the structure's list, and are given only where an element's atoms differ by 0.05 e or more.", "A Bader charge is not an oxidation state: in a salt it's usually smaller, and in an alloy it also counts how the atoms share the space.", "Our own script averages the atoms' charges, and gives any maximum of the density on a bond between two like atoms of a non-metal or metalloid to those atoms.", "The remaining notes are on the crystal's structure and ground state.", "In a crystal of molecules, the gap in r²SCAN+rVV10 was typically 35 to 45% narrower than by G₀W₀ in our tests."], "structure": {"cell": {"a": 7.181, "b": 9.351, "c": 11.298, "alpha": 109.48, "beta": 97.3, "gamma": 108.31}, "sites": [["N", "2i", 0.1626, 0.2886, 0.3935], ["N", "2i", 0.2131, 0.4311, 0.4948], ["N", "2i", 0.3002, 0.5644, 0.4743], ["H", "2i", -0.0024, 0.226, 0.7923], ["H", "2i", 0.1113, 0.5016, 0.9596], ["H", "2i", 0.178, 0.9917, 0.8275], ["H", "2i", 0.1728, 0.8275, 0.9727], ["H", "2i", 0.1499, 0.1074, 0.1288], ["H", "2i", 0.292, 0.9519, 0.6983], ["H", "2i", 0.3095, 0.7032, 0.6886], ["H", "2i", 0.2937, 0.149, 0.7765], ["H", "2i", 0.3341, 0.9302, 0.3938], ["H", "2i", 0.2864, 0.2604, -0.0027], ["H", "2i", 0.3194, -0.0124, 0.261], ["H", "2i", 0.387, 0.885, 0.9119], ["H", "2i", 0.3937, 0.801, 0.0307], ["H", "2i", 0.4444, 0.1379, 0.4175], ["H", "2i", 0.4403, 0.5617, 0.0891], ["H", "2i", 0.4571, 0.7265, 0.317], ["Al", "2i", 0.0566, 0.0529, 0.3897], ["C", "2i", 0.0667, 0.3301, 0.7688], ["C", "2i", 0.0945, 0.3014, 0.6437], ["C", "2i", 0.1291, 0.4866, 0.863], ["C", "2i", 0.179, 0.4419, 0.6174], ["C", "2i", 0.1998, 0.0184, 0.7418], ["C", "2i", 0.2202, 0.6252, 0.8381], ["C", "2i", 0.2136, 0.2403, 0.1693], ["C", "2i", 0.2231, 0.3332, 0.2979], ["C", "2i", 0.2402, 0.6001, 0.7134], ["C", "2i", 0.298, 0.7938, 0.9437], ["C", "2i", 0.2908, 0.3271, 0.0973], ["C", "2i", 0.3092, 0.507, 0.3498], ["C", "2i", 0.3117, 0.024, 0.3627], ["C", "2i", 0.3788, 0.5008, 0.1501], ["C", "2i", 0.39, 0.5936, 0.276], ["O", "2i", 0.0464, 0.1468, 0.5593]], "relaxed_in": "r²SCAN+rVV10", "starting_structure": "a measured one from the Crystallography Open Database"}, "values": {"mean_charges_e": {"N": -0.62, "H": 0.03, "Al": 2.46, "C": 0.03, "O": -1.44}, "charges_of_unlike_sites_e": {"N1": -0.84, "N2": -0.39, "N3": -0.63, "H1": 0.06, "H2": 0.04, "H3": -0.03, "H4": 0.02, "H5": 0.06, "H6": 0.0, "H7": 0.1, "H8": -0.03, "H9": -0.01, "H10": 0.06, "H11": -0.03, "H12": 0.03, "H13": 0.02, "H14": 0.01, "H15": 0.05, "H16": 0.09, "C1": -0.02, "C2": 0.65, "C3": -0.04, "C4": 0.32, "C5": -0.72, "C6": 0.02, "C7": 0.01, "C8": 0.46, "C9": 0.0, "C10": -0.02, "C11": -0.03, "C12": 0.49, "C13": -0.73, "C14": -0.02, "C15": 0.0}, "mean_basin_volumes_Å3": {"N": 11.8, "H": 7.0, "Al": 4.1, "C": 10.6, "O": 14.2}}, "ground_state": {"method": "r²SCAN+rVV10", "program": "our DFT code", "energy_above_hull_meV_per_atom": 255, "magnetic_order": "none"}, "notes_on_the_results": {"notes": ["The remaining notes are on the crystal's structure and ground state.", "Its volume ends 7% smaller than in the measured structure from which it began. The calculation leaves out thermal and zero-point expansion."]}, "run_times": {"this_property": ["Our DFT code, r²SCAN+rVV10 single point with Bader charges (72 atoms, 72 k-points): 37 s on 16 vCPUs (AMD EPYC)."]}}